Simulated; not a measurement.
{"formula": "YSbS", "space_group": "P4/nmm", "property": "electric field gradients and quadrupole couplings", "method": {"name": "r²SCAN", "program": "dft", "known_error": "In our tests on 74 crystals, 83 quadrupole couplings of various elements lay typically 10% from the measured ones, and within 25% four times in five, though small ones can be far off."}, "notes": ["The gradients are for atoms at rest. Vzz is the tensor's principal value of largest size. A coupling is the size of eQVzz/h, for the isotope's tabulated quadrupole moment Q (Stone, IAEA, INDC(NDS)-0833, 2021).", "Spin–orbit coupling is left out, which can move the gradients at and beside Sb. In our tests it moved some heavy elements' by next to nothing, and Bi's in Bi₂Se₃ by over half."], "caution": "Some of these results are doubtful; see the notes after them.", "structure": {"origin_choice": 2, "cell": {"a": 4.07, "c": 8.654}, "sites": [["Y", "2c", 0.25, 0.25, 0.3076], ["Sb", "2a", 0.75, 0.25, 0], ["S", "2c", 0.25, 0.25, 0.6251]], "relaxed_in": "r²SCAN", "starting_structure": "a calculated one from the Alexandria database"}, "values": {"sites": {"Y": {"Vzz_1e21_V_per_m2": -2.91, "asymmetry": 0.0}, "Sb": {"Vzz_1e21_V_per_m2": -36.3, "asymmetry": 0.0, "Vzz_axis": "along c", "isotope": "121Sb", "quadrupole_coupling_size_MHz": 476, "highest_NQR_line_MHz": 143}, "S": {"Vzz_1e21_V_per_m2": -3.83, "asymmetry": 0.0, "isotope": "33S", "quadrupole_coupling_size_MHz": 6.43, "highest_NQR_line_MHz": 3.21}}}, "ground_state": {"method": "r²SCAN", "program": "dft", "energy_above_hull_meV_per_atom": 47, "magnetic_order": "none"}, "notes_on_the_results": {"notes": ["By Löwdin's projections, Sb's p orbital along the axis of Vzz holds 1.43 electrons, and the two across it 1.01 each on average. These counts move charge from anions to cations, so they compare only between sites with like neighbours, and to about 0.03 electron. In our tests such counts followed large changes of a gradient, but not always those of about 10%.", "At Y and S, a coarser mesh of k-points may change the gradient by up to a quarter, or by 0.04 × 10²¹ V/m² where it is small."]}, "run_times": {"this_property": ["r²SCAN single point with electric field gradients (6 atoms, 2,700 k-points): 10 s on 16 vCPUs (Intel Xeon).", "r²SCAN single point with electric field gradients (6 atoms, 1,210 k-points): 11 s on 4 vCPUs (AMD EPYC).", "r²SCAN single point (6 atoms, 576 k-points): 17 s on 4 vCPUs (Intel Xeon).", "Together these used 4.5 vCPU-minutes."]}}